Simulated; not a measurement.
{"formula": "Sc3MgAu4", "space_group": "R-3m", "property": "Bader charges", "method": {"name": "r²SCAN, with Bader's analysis of the density", "program": "our DFT code", "known_error": "In our tests on over 100 crystals, our DFT code's and VASP's mean charges of an element differed by 0.01 e in the median, and by about 0.3 e at most, in perchlorates, where our DFT code's match a calculation with all the electrons."}, "notes": ["Sites are numbered by element in the order of the structure's list, and are given only where an element's atoms differ by 0.05 e or more.", "A Bader charge is not an oxidation state: in a salt it's usually smaller, and in an alloy it also counts how the atoms share the space.", "Our own script averages the atoms' charges, and gives any maximum of the density on a bond between two like atoms of a non-metal or metalloid to those atoms.", "Electrons between the atoms, as in an electride, count as an atom's unless the density has a maximum there.", "The values leave out spin–orbit coupling."], "structure": {"cell": {"a": 4.746, "c": 23.336}, "sites": [["Sc", "3a", 0, 0, 0], ["Sc", "6c", 0, 0, 0.2464], ["Mg", "3b", 0, 0, 0.5], ["Au", "6c", 0, 0, 0.1223], ["Au", "6c", 0, 0, 0.3704]], "relaxed_in": "r²SCAN", "starting_structure": "a calculated one from the Alexandria database"}, "values": {"mean_charges_e": {"Sc": 1.66, "Mg": 1.58, "Au": -1.64}, "charges_of_unlike_sites_e": {"Au1": -1.77, "Au2": -1.51}, "mean_basin_volumes_Å3": {"Sc": 10.8, "Mg": 6.2, "Au": 28.3}}, "ground_state": {"method": "r²SCAN", "program": "our DFT code", "energy_above_hull_meV_per_atom": 0, "magnetic_order": "none"}, "run_times": {"this_property": ["Our DFT code, r²SCAN single point with Bader charges (8 atoms, 784 k-points): 20 s on 4 vCPUs (AMD EPYC)."]}}